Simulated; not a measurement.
{"formula": "CaB2C2", "space_group": "I4/mcm", "property": "point defect", "of": {"defect": "Ca vacancy"}, "method": {"name": "r²SCAN supercell at one k-point, searched from several starting structures in PBEsol, corrected for its size, and set against HSE06's band edges", "program": "VASP 6.6.1, with our DFT code for the band edges and the permittivity, and pydefect 0.10.1 for the correction", "known_error": "This sort of defect wasn't checked systematically, but donors' levels deeper than 0.1 eV were 0.4 eV from measured ones on average, and anion vacancies' 0.6 eV; formation energies were 0.5 eV off for Schottky and Frenkel pairs, nearly all in halides, and a like calculation of neutral oxygen vacancies was 0.8 eV off."}, "notes": ["Charges from +2 to −2 were calculated, in a supercell of 80 atoms whose images lie 10.6 Å apart. There, at one mean-value k-point, away from Γ, VASP relaxed eight defect structures with PBEsol, and then, with r²SCAN, the best at each charge that the defect held. A relaxation stops, often at its first step in the second functional, once it is predicted to gain under 4 meV more in the first or 8 meV in the second, and that gain is counted. One that runs out of steps may have up to 50 meV left. The size correction (after Kumagai and Oba) uses a static permittivity of 16 to 20 by axis.", "At a charge of 0 or above, the vacancy's holes can bond the anions around it in many ways. So further starting structures brought those anions together, or moved one towards the empty site. The most promising new structures, if any, were also relaxed in r²SCAN, and count where it finds them clearly lower. A still lower one isn't ruled out."], "values": {"host_band_gap_eV": 1.0, "stable_charges": [0, -1, -2], "transition_levels": [{"charges": "0/-1", "above_valence_band_eV": 0.02, "below_conduction_band_eV": 0.97, "kind": "shallow acceptor"}, {"charges": "-1/-2", "above_valence_band_eV": 0.08, "below_conduction_band_eV": 0.91, "kind": "shallow acceptor"}], "formation_energy_with_fermi_level_at_valence_band_top_eV": {"0": 4.8, "-1": 4.82, "-2": 4.91}, "formation_energy_with_fermi_level_in_mid_gap_eV": 3.91, "growth_for_these_energies": {"favours_the_defect": "most", "chemical_potentials_from_elements_at_0_K_eV": {"Ca": -1.43}, "in_equilibrium_with": ["solid CaB₆ from the Materials Project", "solid CaB₂C₄ from our own calculations"]}, "opposite_growth": {"chemical_potentials_from_elements_at_0_K_eV": {"Ca": 0.0}, "in_equilibrium_with": ["elemental Ca"], "adds_to_formation_energy_eV": 1.43}}, "structure": {"cell": {"a": 5.346, "c": 7.391}, "sites": [["Ca", "4a", 0, 0, 0.25], ["B", "8h", 0.1385, 0.6385, 0], ["C", "8h", 0.3404, 0.8404, 0]], "relaxed_in": "r²SCAN", "starting_structure": "a calculated one from the Materials Project"}, "ground_state": {"method": "r²SCAN", "program": "our DFT code", "energy_above_hull_meV_per_atom": 0, "magnetic_order": "none"}, "notes_on_the_results": {"notes": ["Aligned by the mean electrostatic potential, HSE06's valence-band top lies 0.26 eV below r²SCAN's, and its conduction-band bottom 0.05 eV above r²SCAN's, whose gap is 0.68 eV with the supercell's settings. Unless it is said below, a deep level stays put while those edges move, so its depth changes by that edge's shift.", "The level (0/−1) is shallow: no deeper state of its hole was found by a search that began in PBEsol, and a hydrogen-like model with a calculated band mass of 0.53 free-electron masses binds it by roughly 0.021 eV. The level (−1/−2) is shallow: no deeper state of its hole was found by a search that began in PBEsol, and a hydrogen-like model with a calculated band mass of 0.53 free-electron masses binds it by roughly 0.083 eV.", "At a charge of −2, its 8 nearest C (at first 2.73 Å away) move about 0.05 Å outwards, and its 8 nearest B (at first 2.77 Å away) move by under 0.05 Å on average.", "The remaining notes are on the crystal's structure and ground state.", "At its size, the gap in r²SCAN is typically 20 to 40% too narrow, by our tests, and can be under half the real one."]}, "run_times": {"this_property": ["Our DFT code, r²SCAN single point (10 atoms, 5×5×5 k-mesh): 6 s on 4 vCPUs (AMD EPYC).", "Our DFT code, HSE06 single point with band energies (10 atoms, 5×5×5 k-mesh, bands at 6 k-points): 40 s on 16 vCPUs (AMD EPYC).", "Our DFT code, r²SCAN single point with band energies (10 atoms, 6×6×6 k-mesh, bands at 4 k-points): 8 s on 4 vCPUs (AMD EPYC).", "Our DFT code, r²SCAN DFPT Γ-point phonons, permittivity and Born charges with their ground state (10 atoms, 192 k-points, 9×9×9 k-mesh for the density and further k-points of its own for the field's response): 22 s on 16 vCPUs (AMD EPYC).", "pydefect, finite-size charge corrections, 5 runs: 2 to 3 s each on 4 vCPUs (AMD EPYC), summing to 11 s.", "Its runs, timed or not, include those on the perfect crystal, and any on an element, but not those behind its hull of competing phases."]}}